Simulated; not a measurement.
{"material": "amorphous In₂O₃", "defect": "V in place of In", "method": "These results are calculated by density functional theory, in the hybrid HSE06 unless a key names another functional. The film is modelled by 6 periodic cells, with no surface, which were chosen from 8 for a low energy and a wide gap. First the learned potential PET-MAD-S 1.6 quenched them from the melt at about 60 K/ps, with springs to keep hot anions from pairing. r²SCAN then aged each by keeping whichever of over 100 local disturbances lowered it, and r²SCAN+rVV10 relaxed it to zero stress. Plain r²SCAN then relaxed its atoms once more. Each site is a random In atom of a cell. The film only relaxes about the defect, and isn't melted or annealed with it, so an impurity that was there during growth may be bonded otherwise. Our plane-wave PAW DFT code relaxed each charge at fixed volume and spin, first in r²SCAN (500 eV) from distorted starts and from the neighbouring charges' structures, and then in HSE06 (450 eV) from the best of those, at the k-point (¼, ¼, ¼), with Γ too for the band edges. Spin–orbit coupling and zero-point motion are left out. Charged cells have Kumagai and Oba's correction, and vertical levels that of Gake et al., both in our own code, with the film's dielectric constants from perturbation theory in r²SCAN, at Γ in one to three of its cells.", "known_error": "In our tests, mostly on vacancies, H and main-group guests in oxides and nitrides, a site's thermodynamic level in HSE06 moved by 0.05 eV in VASP at the same structures (root mean square), by 0.2 in a cell four times as large, and by 0.2 with 60% more starts, which moved a mean of six sites by 0.1. Most hardly moved, and a few by 1 eV or more. Those starts moved HSE06's vertical levels by 0.4 eV, and formation energies in both HSE06 and r²SCAN by 0.2, apart from two sites in Si₃N₄. Where we compared them, HSE06's gaps of such cells lay from about 1.5 eV under measured ones (SiO₂ and AlN) to about 1 over (Nb₂O₅), so whether a level near an edge is in a real film's gap isn't settled.", "check_against_measurements": "In HSE06, eleven vertical levels in amorphous oxides were 0.9 eV from measured absorption, photoemission and detrapping energies (root mean square), which misses our bar of 0.6, though an absorption also has the attraction that these leave out. The error in a change was 1.2 eV, against 2.1 for predicting none. HSE06's thermodynamic levels in two silicate glasses failed against redox potentials in melts: under 80% of pairs were in order, and changes were worse than predicting none. A melt compensates each charge and these cells don't, and the errors follow the defect's charge, by about 1 eV for each unit.", "definitions": "A level is the Fermi level at which two relaxed charges are equal in energy, whatever barrier lies between them. A vertical level keeps the atoms of its first charge, and has no attraction between electron and hole. Each method's edges are its own highest filled and lowest empty levels of the same cell with nothing added. They can be tail states, and they and the film's own traps can lie on the miscoordinated atoms that a fast quench leaves. U is the level at which a charge gains an electron less that at which it loses one. It is given only at sites where every carrier is on or beside the defect, and the spin on the V changes in both steps with no bond between anions made or broken, so its mean needn't be the difference of the mean levels. A carrier counts as spread if under about half of it lies in a sphere of 15 atoms' volume. So small a cell can't hold a shallow, hydrogen-like state. A state with no unpaired electron is spin-restricted. Each method has its own state of each charge, which is the lowest that it found, except that one with a spread carrier has to be 0.7 eV lower to count, and one with a carrier trapped elsewhere 0.5 eV. Charges that weren't tried can be lower, as the film itself can trap further carriers. A bond is any contact within 0.45 Å of the covalent radii's sum that no third atom bridges at over 80°. Formation energies have the Fermi level at the method's own valence edge, and exchange atoms with bcc V and tetragonal In. They leave out what the glass itself gained, where undoing the defect shows a gain. If the V held all the change, its formal valence would be the charge plus 3. An atom's spin or share is that in its Voronoi cell.", "charges_tried": ["+2", "+1", "0", "−1"], "site": "5 of 6", "place_angstrom": [4.67, 5.06, 7.81], "bonds_of_the_In_that_was_there_in_r2scan": "O at 2.08, O at 2.14, O at 2.16, O at 2.18, O at 2.26, O at 2.27 Å", "the_host_cells_atoms_by_number_of_bonds_in_r2scan": {"In": {"4": 1, "5": 16, "6": 25}, "O": {"3": 18, "4": 45}}, "structure_before_relaxing_made_from_the_r2scan_host": {"lattice_angstrom": [[11.082, 0.088, -0.515], [0.084, 11.219, 0.023], [-0.516, 0.017, 11.372]], "positions_angstrom": {"In1": [3.21, 7.1, 1.6], "In2": [7.76, 7.06, 2.15], "In3": [7.23, 2.77, 7.62], "In4": [1.59, 1.68, 11.07], "In5": [4.17, 2.0, 8.85], "In6": [0.44, 5.51, 0.31], "In7": [4.69, 6.57, 4.82], "In8": [-0.03, 9.4, 11.03], "In9": [6.62, 4.74, 10.38], "In10": [10.27, 2.87, 4.94], "In11": [2.03, 4.19, 6.14], "In12": [7.79, 0.8, 4.27], "In13": [5.88, 9.59, 2.87], "In14": [7.46, 8.31, 5.59], "In15": [10.37, 0.81, 7.76], "In16": [8.93, 3.39, 1.87], "In17": [9.41, 5.43, 7.63], "In18": [0.04, 0.72, 2.55], "In19": [10.26, 8.63, 7.57], "In20": [7.61, 4.67, 4.9], "In21": [3.17, 10.27, 1.17], "In22": [5.38, -0.2, 6.3], "In23": [1.41, 6.4, 8.99], "In24": [2.42, 9.97, 8.76], "In25": [5.77, 4.24, 2.2], "In26": [1.27, 4.18, 2.99], "In27": [5.88, 1.47, 0.74], "In28": [9.35, 2.78, 10.25], "In29": [10.54, 6.9, 4.77], "In30": [8.58, 10.85, 1.21], "In31": [5.67, 8.15, 8.27], "In32": [0.11, 8.11, 2.44], "In33": [7.49, 10.87, 8.99], "In34": [2.67, 9.39, 4.57], "In35": [10.71, 10.42, 4.84], "In36": [3.27, 1.39, 3.31], "In37": [5.89, 9.52, -0.27], "In38": [2.15, 0.8, 6.39], "In39": [2.9, 4.56, 11.06], "In40": [8.24, 7.45, 10.25], "In41": [4.92, 3.01, 5.35], "O42": [6.7, 10.21, 4.72], "O43": [1.82, 8.74, 1.4], "O44": [0.97, 8.45, 9.26], "O45": [10.6, 10.17, 0.95], "O46": [9.93, 4.34, 0.31], "O47": [9.5, 8.92, 5.66], "O48": [8.37, 2.82, 3.85], "O49": [9.68, 10.19, 8.94], "O50": [6.86, 9.66, 7.29], "O51": [3.96, 1.11, 5.29], "O52": [8.23, 4.2, 9.09], "O53": [4.55, 5.49, 1.16], "O54": [7.71, 6.32, 0.2], "O55": [0.66, 10.52, 7.33], "O56": [10.6, 7.63, -0.2], "O57": [1.55, 10.74, 10.7], "O58": [6.84, 0.37, 2.34], "O59": [4.86, 2.38, 2.39], "O60": [2.57, 0.8, 8.45], "O61": [7.72, 5.04, 2.74], "O62": [6.73, 0.17, 10.93], "O63": [2.75, 3.33, 4.2], "O64": [5.63, 3.45, 9.09], "O65": [1.21, 6.13, 2.27], "O66": [6.93, 8.95, 9.85], "O67": [3.42, 7.65, 3.67], "O68": [1.97, 0.9, 1.71], "O69": [6.42, 7.64, 3.71], "O70": [8.74, 7.32, 8.28], "O71": [9.57, 11.17, 3.2], "O72": [7.42, 9.04, 1.39], "O73": [0.33, 4.84, 4.98], "O74": [9.01, 3.77, 6.41], "O75": [10.92, 2.77, 2.84], "O76": [11.05, 2.01, 9.34], "O77": [1.33, 0.1, 4.44], "O78": [5.76, 7.34, 6.39], "O79": [4.69, 11.21, 0.14], "O80": [4.67, 8.66, 1.22], "O81": [0.08, 6.66, 7.31], "O82": [2.88, 4.98, 8.99], "O83": [5.43, 4.7, 4.19], "O84": [6.99, 3.3, 0.66], "O85": [9.53, 1.6, 0.71], "O86": [5.79, 12.0, 8.19], "O87": [5.74, 6.25, 9.14], "O88": [3.49, 2.55, 10.79], "O89": [9.59, 0.9, 5.74], "O90": [1.75, 3.68, 0.8], "O91": [9.65, 7.33, 2.91], "O92": [4.15, 9.03, 9.37], "O93": [0.89, 2.47, 6.62], "O94": [6.27, 4.3, 6.54], "O95": [0.7, 8.58, 4.52], "O96": [3.92, 10.51, 3.19], "O97": [3.43, 9.99, 6.46], "O98": [1.84, 6.4, 11.13], "O99": [6.57, 1.68, 5.75], "O100": [8.49, 1.46, 8.64], "O101": [3.35, 5.79, 6.27], "O102": [3.7, 3.16, 7.07], "O103": [-0.19, 5.17, 9.62], "O104": [8.58, 6.38, 5.56], "V105": [4.67, 5.06, 7.81]}}, "gap_in_hse06_ev": 2.21, "gap_in_r2scan_ev": 1.24, "levels": [{"charges": "+2/+1", "above_valence_edge_in_hse06_ev": 2.42, "below_conduction_edge_in_hse06_ev": -0.21, "above_valence_edge_in_r2scan_ev": 2.07, "notes_on_hse06": ["Here it lies above the conduction edge, so charge +1 is at best metastable."]}, {"charges": "+1/0", "above_valence_edge_in_hse06_ev": 2.93, "below_conduction_edge_in_hse06_ev": -0.72, "notes_on_hse06": ["Here it lies above the conduction edge, so charge 0 is at best metastable."]}, {"charges": "0/−1", "above_valence_edge_in_hse06_ev": null, "below_conduction_edge_in_hse06_ev": null, "notes_on_hse06": ["Here there is no value, as a carrier is spread over the cell at charge −1."]}], "vertical_levels": [{"from_charge": "+1", "to_charge": "+2", "above_valence_edge_in_hse06_ev": 0.67, "below_conduction_edge_in_hse06_ev": 1.54}, {"from_charge": "0", "to_charge": "+1", "above_valence_edge_in_hse06_ev": 1.79, "below_conduction_edge_in_hse06_ev": 0.42}], "u_by_charge_in_hse06_ev": {"+1": 0.51}, "states_in_hse06": [{"charge": "+2", "unpaired_electrons": 0, "lowest_of_the_charges_tried_at_fermi_levels": "throughout the gap", "formation_energy_in_r2scan_ev": -6.55, "correction_included_in_hse06_ev": 0.35, "bonds_of_the_added_V": "O at 1.61, O at 1.78, O at 1.83, O at 1.97, O at 1.97, O at 2.52 Å", "unpaired_electrons_tried_in_either_method": [0], "starts": {"HSE06": 1, "r²SCAN": 7}, "largest_force_ev_per_angstrom": 0.038, "relaxed_positions_of_atoms_that_moved_over_0.15_angstrom": {"In1": [3.15, 6.98, 1.67], "In2": [7.81, 7.09, 1.98], "In3": [7.26, 2.69, 7.44], "In4": [1.37, 1.74, 11.29], "In5": [4.04, 2.1, 8.86], "In6": [0.34, 5.41, 0.37], "In7": [4.86, 6.65, 4.84], "In8": [-0.11, 9.33, 11.2], "In10": [10.28, 2.98, 4.84], "In11": [1.7, 4.57, 6.71], "In14": [7.56, 8.39, 5.46], "In15": [10.49, 1.29, 7.55], "In19": [10.01, 8.97, 7.73], "In20": [7.72, 4.77, 4.69], "In22": [5.49, -0.03, 6.16], "In23": [1.2, 6.49, 9.16], "In24": [2.12, 10.08, 8.92], "In26": [1.4, 4.16, 3.09], "In28": [9.18, 2.64, 10.19], "In31": [5.21, 8.56, 7.84], "In36": [3.42, 1.35, 3.28], "In37": [5.64, 9.15, -0.36], "In38": [2.2, 1.28, 6.32], "In40": [8.2, 7.81, 10.15], "In41": [4.69, 3.19, 5.47], "O42": [6.82, 10.29, 4.64], "O44": [0.7, 8.48, 9.34], "O45": [10.62, 10.12, 1.1], "O46": [9.69, 4.31, 0.14], "O49": [9.22, 9.79, 9.5], "O50": [6.86, 9.93, 7.24], "O52": [7.95, 4.0, 9.02], "O53": [4.46, 5.35, 1.24], "O54": [7.5, 6.51, -0.09], "O55": [0.31, 10.53, 7.63], "O56": [10.48, 7.53, -0.08], "O57": [1.42, 10.78, 10.83], "O60": [2.65, 0.68, 8.22], "O61": [7.68, 5.09, 2.56], "O62": [6.87, 0.39, 10.88], "O63": [2.86, 3.22, 4.18], "O64": [4.81, 4.11, 9.57], "O66": [6.52, 8.94, 9.6], "O67": [3.39, 7.51, 3.77], "O68": [1.97, 0.82, 1.85], "O72": [7.41, 9.04, 1.21], "O74": [8.83, 3.83, 6.34], "O77": [1.41, 0.07, 4.75], "O78": [5.99, 7.4, 6.33], "O79": [4.79, 10.99, 0.21], "O80": [4.61, 8.51, 1.29], "O81": [0.32, 6.22, 7.23], "O82": [2.64, 5.05, 8.71], "O83": [5.62, 4.71, 4.34], "O86": [5.83, 12.43, 8.15], "O87": [5.1, 6.46, 8.63], "O88": [3.25, 2.39, 10.76], "O89": [9.6, 1.05, 5.61], "O92": [3.78, 8.95, 9.31], "O93": [0.63, 2.6, 6.85], "O94": [5.75, 4.26, 7.11], "O97": [3.98, 9.65, 6.34], "O98": [1.84, 6.24, 11.14], "O99": [6.54, 1.91, 5.58], "O100": [8.57, 1.37, 8.47], "O101": [3.6, 5.68, 6.42], "O102": [3.31, 3.09, 7.08], "O103": [-0.35, 5.18, 9.67], "V105": [4.46, 5.16, 7.95]}}, {"charge": "+1", "unpaired_electrons": 1, "carriers": "on or beside the defect", "formation_energy_in_r2scan_ev": -4.48, "correction_included_in_hse06_ev": 0.06, "bonds_of_the_added_V": "O at 1.73, O at 1.94, O at 1.95, O at 2.00, O at 2.07, O at 2.09 Å", "atoms_with_most_spin": [{"atom": "V105", "spin": 0.98}], "unpaired_electrons_tried_in_either_method": [1], "starts": {"HSE06": 2, "r²SCAN": 7}, "largest_force_ev_per_angstrom": 0.02, "relaxed_positions_of_atoms_that_moved_over_0.15_angstrom": {"In31": [5.56, 8.22, 8.16], "O54": [7.56, 6.38, 0.07], "O64": [5.42, 3.64, 9.11], "O78": [5.76, 7.54, 6.28], "O82": [2.99, 5.1, 8.94], "O86": [5.84, 12.18, 8.15], "O87": [5.52, 6.16, 8.8], "O94": [6.16, 4.37, 6.66], "O101": [3.58, 5.67, 6.39]}}, {"charge": "0", "unpaired_electrons": 2, "carriers": "on or beside the defect", "bonds_of_the_added_V": "O at 1.92, O at 1.96, O at 2.05, O at 2.07, O at 2.09, O at 2.12 Å", "atoms_with_most_spin": [{"atom": "V105", "spin": 1.84}], "other_minima": [{"uncorrected_energy_over_this_in_hse06_ev": -0.38, "unpaired_electrons": 2, "carriers": "some away from the defect"}, {"uncorrected_energy_over_this_in_hse06_ev": 0.18, "unpaired_electrons": 0, "carriers": "some spread over the cell"}, {"uncorrected_energy_over_this_in_hse06_ev": 0.56, "unpaired_electrons": 0, "carriers": "some spread over the cell"}], "unpaired_electrons_tried_in_either_method": [0, 2], "starts": {"HSE06": 4, "r²SCAN": 15}, "largest_force_ev_per_angstrom": 0.026, "relaxed_positions_of_atoms_that_moved_over_0.15_angstrom": {"O78": [5.72, 7.52, 6.29], "O87": [5.64, 6.14, 8.93], "V105": [4.62, 4.89, 7.9]}}, {"charge": "−1", "unpaired_electrons": 1, "carriers": "some spread over the cell", "bonds_of_the_added_V": "O at 1.63, O at 1.93, O at 1.97, O at 1.98, O at 1.98, O at 2.54 Å", "atoms_with_most_spin": [{"atom": "V105", "spin": 0.98}], "other_minima": [{"uncorrected_energy_over_this_in_hse06_ev": 0.38, "unpaired_electrons": 3}, {"uncorrected_energy_over_this_in_hse06_ev": 0.38, "unpaired_electrons": 1}, {"uncorrected_energy_over_this_in_hse06_ev": 0.55, "unpaired_electrons": 3}], "unpaired_electrons_tried_in_either_method": [1, 3], "starts": {"HSE06": 5, "r²SCAN": 19}, "largest_force_ev_per_angstrom": 0.052, "relaxed_positions_of_atoms_that_moved_over_0.15_angstrom": {"In2": [7.8, 7.09, 1.99], "In3": [7.23, 2.7, 7.43], "In4": [1.35, 1.76, 11.29], "In6": [0.34, 5.42, 0.38], "In8": [-0.11, 9.34, 11.2], "In10": [10.26, 3.01, 4.84], "In11": [1.72, 4.6, 6.69], "In14": [7.52, 8.38, 5.45], "In15": [10.48, 1.31, 7.54], "In19": [9.98, 8.96, 7.73], "In20": [7.66, 4.74, 4.73], "In22": [5.48, -0.03, 6.17], "In23": [1.18, 6.5, 9.16], "In24": [2.1, 10.08, 8.91], "In26": [1.38, 4.17, 3.1], "In28": [9.16, 2.63, 10.2], "In31": [5.19, 8.53, 7.84], "In33": [7.35, 10.93, 9.0], "In36": [3.43, 1.38, 3.29], "In37": [5.63, 9.15, -0.37], "In38": [2.2, 1.3, 6.32], "In39": [2.99, 4.49, 10.93], "In40": [8.18, 7.82, 10.17], "In41": [4.66, 3.25, 5.5], "O42": [6.8, 10.27, 4.63], "O44": [0.68, 8.48, 9.34], "O45": [10.62, 10.13, 1.1], "O46": [9.69, 4.32, 0.14], "O49": [9.2, 9.8, 9.51], "O50": [6.86, 9.9, 7.23], "O52": [7.97, 4.02, 9.01], "O54": [7.49, 6.52, -0.08], "O55": [0.28, 10.52, 7.63], "O56": [10.47, 7.54, -0.07], "O57": [1.4, 10.8, 10.82], "O59": [4.87, 2.34, 2.21], "O60": [2.63, 0.68, 8.23], "O61": [7.7, 5.09, 2.57], "O62": [6.88, 0.41, 10.87], "O64": [4.86, 4.06, 9.59], "O66": [6.52, 8.95, 9.6], "O68": [1.97, 0.83, 1.85], "O72": [7.41, 9.05, 1.19], "O74": [8.84, 3.81, 6.35], "O77": [1.39, 0.09, 4.73], "O78": [5.94, 7.4, 6.29], "O79": [4.78, 11.0, 0.17], "O80": [4.6, 8.52, 1.28], "O81": [0.28, 6.23, 7.23], "O82": [2.61, 5.07, 8.72], "O83": [5.6, 4.7, 4.26], "O86": [5.82, 12.38, 8.16], "O87": [5.07, 6.51, 8.68], "O88": [3.24, 2.39, 10.76], "O89": [9.61, 1.05, 5.6], "O92": [3.76, 8.96, 9.31], "O93": [0.62, 2.63, 6.85], "O94": [5.83, 4.22, 7.0], "O97": [3.96, 9.67, 6.35], "O99": [6.55, 1.84, 5.58], "O100": [8.56, 1.37, 8.46], "O101": [3.59, 5.57, 6.28], "O102": [3.31, 3.07, 7.13], "O103": [-0.37, 5.19, 9.69], "V105": [4.46, 5.16, 8.0]}}]}